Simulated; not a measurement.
{"formula": "Ag3Sc3HfSe8", "space_group": "R-3m", "property": "elastic stiffness", "method": {"name": "r²SCAN, from the stresses under strains of about 1% with the atoms relaxed, at 0 K", "program": "dft", "known_error": "In our tests of r²SCAN on semiconductors and insulators without moments, the bulk modulus was typically 6% from the measured one (167 crystals), and the shear modulus 4%, mostly too high (57)."}, "notes": ["The constants are the independent ones, in Voigt's notation, with x along a and y in the plane of a and b.", "The first three moduli are a polycrystal's, as Hill's means of Reuss's and Voigt's bounds, and they give the sound speeds and the Debye temperature. The hydrostatic bulk modulus is a single crystal's, in the limit of zero pressure. The minimum conductivity is Cahill's estimate of what vibrations alone would carry in the same solid fully disordered, at high temperature, and isn't the crystal's.", "An elastically stable crystal can still have unstable vibrations.", "The values leave out spin–orbit coupling.", "The remaining notes are on the crystal's structure and ground state.", "r²SCAN puts Cu's and Ag's filled d levels too high, so such a compound's gap is typically 0.6 to 1.1 eV too narrow, and can close.", "With spin–orbit coupling a gap in r²SCAN is usually too narrow, so it needn't be nearer the real one than the gap without."], "caution": "Some of these results are doubtful; see the notes after them.", "structure": {"cell": {"a": 7.788, "c": 19.949}, "sites": [["Ag", "9d", 0.5, 0, 0.5], ["Sc", "9e", 0.5, 0, 0], ["Hf", "3a", 0, 0, 0], ["Se", "6c", 0, 0, 0.2566], ["Se", "18h", 0.1651, 0.8349, 0.076]], "relaxed_in": "r²SCAN", "starting_structure": "a calculated one from the Alexandria database"}, "values": {"bulk_modulus_GPa": 58.1, "shear_modulus_GPa": 16.6, "young_modulus_GPa": 45.5, "poisson_ratio": 0.37, "elastically_stable": true, "elastic_constants_GPa": {"C11": 113, "C12": 37.3, "C13": 39.3, "C33": 74.3, "C44": 5.9, "C14": -3.1}, "density_g_per_cm3": 6.03, "hydrostatic_bulk_modulus_GPa": 57.0, "bulk_modulus_bounds_GPa": [57.0, 59.1], "shear_modulus_bounds_GPa": [11.0, 22.2], "universal_anisotropy_index": 5.2, "bulk_over_shear_modulus": 3.5, "young_moduli_along_x_y_z_GPa": [87.1, 87.1, 53.8], "linear_compressibilities_along_x_y_z_per_TPa": [4.33, 4.33, 8.88], "longitudinal_sound_speed_km_per_s": 3.65, "transverse_sound_speed_km_per_s": 1.66, "mean_sound_speed_km_per_s": 1.87, "debye_temperature_K": 195, "minimum_lattice_thermal_conductivity_W_per_m_K": 0.48}, "ground_state": {"method": "r²SCAN", "program": "dft", "energy_above_hull_meV_per_atom": 33, "magnetic_order": "none"}, "notes_on_the_results": {"notes": ["The crystal is so anisotropic that its polycrystal's shear modulus, and what follows from that, is only a rough guide."]}, "run_times": {"this_property": ["r²SCAN relaxation in a fixed cell for the elastic constants, 5 runs (15 atoms, 4×4×4 k-mesh): from 11 s (2 steps) to 29 s (3 steps) on 16 vCPUs (Intel Xeon), summing to 97 s."]}}